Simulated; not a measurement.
{"formula": "Ca3Co2Ga7", "space_group": "Cmmm", "property": "magnetic ground state among collinear orders", "method": {"name": "r²SCAN", "program": "dft", "known_error": "On metals of V to Ni other than oxides and halides in our tests, it told rightly whether a magnet has a net moment or is an antiferromagnet in 82 of 96, made strong magnets' net moments 14% too large on average, and gave moments to 13 of 22 that have no magnetic order. Its competing phases and elements may have used any of our builds. Put on one zero, their energies agreed within 0.13 meV per atom in nine of ten, but about one magnetic run in fifty ended in another state."}, "notes": ["The moments are spins alone, and a site's is that within a sphere whose radius is about 0.4 of its atom's shortest bond.", "A label such as Ga4 counts that element's sites, in the structure's order.", "r²SCAN puts the magnetic metals Cr, Fe and Co too low in energy beside many of their compounds, so one that has been made can seem unstable, most of all where that element is among its competing phases.", "Plain r²SCAN's moments in the antiferromagnetic metals that we tested were about right where the measured ones are large, but 1 to 2 μB too high where those are about 2 μB or less. Plain r²SCAN also gives moments, small or large, to many metals that have no magnetic order."], "caution": "Some of these results are doubtful; see the notes after them.", "values": {"magnetic_order": "antiferromagnetic", "kind_of_order_is_decided_in_this_method": true, "net_moment_μB_per_formula_unit": 0.0, "site_moments_μB": {"Co": [0.71, -0.71], "Ga4": [0.04, -0.04]}, "list_of_orders": [{"order": "spins opposed in none of the Co–Co pairs at 4.50 Å, none at 4.53 Å, all at 4.80 Å and none at 6.84 Å", "energy_meV_per_magnetic_atom": -8.6}, {"order": "the ground state's order (spins opposed in none of the Co–Co pairs at 4.50 Å, all at 4.53 Å, none at 4.80 Å and all at 6.84 Å)", "energy_meV_per_magnetic_atom": -8.3}, {"order": "spins opposed in none of the Co–Co pairs at 4.50 Å, none at 4.53 Å, all at 4.80 Å and all at 6.84 Å", "energy_meV_per_magnetic_atom": -4.8}, {"order": "spins opposed in none of the Co–Co pairs at 4.50 Å, all at 4.53 Å, all at 4.80 Å and all at 6.84 Å", "energy_meV_per_magnetic_atom": -2.4}, {"order": "parallel spins", "energy_meV_per_magnetic_atom": 0}, {"order": "spins opposed in all of the Co–Co pairs at 4.50 Å, none at 4.53 Å, none at 4.80 Å and half at 6.84 Å", "energy_meV_per_magnetic_atom": 14.5}]}, "structure": {"cell": {"a": 4.505, "b": 22.519, "c": 4.523}, "sites": [["Ca", "2a", 0, 0, 0], ["Ca", "4i", 0, 0.1851, 0], ["Co", "4j", 0, 0.3931, 0.5], ["Ga", "2c", 0.5, 0, 0.5], ["Ga", "4i", 0, 0.4072, 0], ["Ga", "4j", 0, 0.0908, 0.5], ["Ga", "4j", 0, 0.2858, 0.5]], "relaxed_in": "r²SCAN", "starting_structure": "a calculated one from the Alexandria database"}, "ground_state": {"method": "r²SCAN", "program": "dft", "energy_above_hull_meV_per_atom": 142}, "notes_on_the_results": {"notes": ["By their coarse meshes of k-points, the list's energies can be several meV off.", "Spins are parallel out to 4.50 Å, and opposed in all of the Co–Co pairs at 4.52 Å and in none at 4.82 Å.", "This is the lowest state found from 13 collinear starts. The list's distances and energies, per Co, are from rougher runs with fewer k-points, on the structure relaxed from parallel spins. With the two compared states relaxed and with the full k-points, this state lies 8.5 meV per Co below parallel spins. The order that is lowest in the list has no final run to set against this one, so the pattern of the opposed spins is in doubt. The list leaves out further states, from +2.8 up."]}}